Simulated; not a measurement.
{"formula": "Sc2Mg2Pd3", "space_group": "R-3m", "property": "electric field gradients and quadrupole couplings", "method": {"name": "r²SCAN", "program": "our DFT code", "known_error": "In our tests on 74 crystals, 83 quadrupole couplings of various elements lay typically 10% from the measured ones, and within 25% four times in five, though small ones can be far off."}, "notes": ["The gradients are for atoms at rest. Vzz is the tensor's principal value of largest size. A coupling is the size of eQVzz/h, for the isotope's tabulated quadrupole moment Q (Stone, IAEA, INDC(NDS)-0833, 2021). A site's number counts its element's sites in the structure's order."], "caution": "Some of these results are doubtful; see the notes after them.", "structure": {"cell": {"a": 4.607, "c": 21.401}, "sites": [["Sc", "6c", 0, 0, 0.3834], ["Mg", "6c", 0, 0, 0.1305], ["Pd", "3a", 0, 0, 0], ["Pd", "6c", 0, 0, 0.2565]], "relaxed_in": "r²SCAN", "starting_structure": "a calculated one from the Alexandria database"}, "values": {"sites": {"Sc": {"Vzz_1e21_V_per_m2": 3.7, "asymmetry": 0.0, "Vzz_axis": "along c (towards a neighbouring Pd)", "isotope": "45Sc", "quadrupole_coupling_size_MHz": 19.7, "highest_NQR_line_MHz": 4.22}, "Mg": {"Vzz_1e21_V_per_m2": -1.59, "asymmetry": 0.0, "isotope": "25Mg", "quadrupole_coupling_size_MHz": 7.66, "highest_NQR_line_MHz": 2.3}, "Pd1": {"Vzz_1e21_V_per_m2": -3.68, "asymmetry": 0.0, "isotope": "105Pd", "quadrupole_coupling_size_MHz": 58.7, "highest_NQR_line_MHz": 17.6}, "Pd2": {"Vzz_1e21_V_per_m2": 2.45, "asymmetry": 0.0, "isotope": "105Pd", "quadrupole_coupling_size_MHz": 39.1, "highest_NQR_line_MHz": 11.7}}}, "ground_state": {"method": "r²SCAN", "program": "our DFT code", "energy_above_hull_meV_per_atom": 18, "magnetic_order": "none"}, "notes_on_the_results": {"notes": ["The gradient at Pd1 and Pd2 is what is left of large parts that cancel. In our repeats of gradients over 0.3 × 10²¹ V/m² that passed our other checks, our DFT code's and VASP's sizes differed by over a quarter at 3 of 36 sites of Pd and 12 of 55 of Pt.", "At Mg, Pd1 and Pd2, a coarser mesh of k-points may change the gradient by up to a quarter, or by 0.04 × 10²¹ V/m² where it is small."]}, "run_times": {"this_property": ["Our DFT code, r²SCAN single point with electric field gradients (7 atoms, 2,916 k-points): 11 s on 16 vCPUs (AMD EPYC).", "Our DFT code, r²SCAN single point with electric field gradients (7 atoms, 1,372 k-points): 18 s on 4 vCPUs (AMD EPYC).", "Together these used 4.1 vCPU-minutes."]}}